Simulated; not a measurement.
{"formula": "Zr2CrCoIr2Al2", "space_group": "P-4m2", "property": "magnetic ground state among collinear orders", "method": {"name": "r²SCAN", "program": "dft", "known_error": "On metals of V to Ni other than oxides and halides in our tests, it told rightly whether a magnet has a net moment or is an antiferromagnet in 82 of 96, made strong magnets' net moments 14% too large on average, and gave moments to 13 of 22 that have no magnetic order. Its competing phases and elements may have used any of our builds. Put on one zero, their energies agreed within 0.13 meV per atom in nine of ten, but about one magnetic run in fifty ended in another state."}, "notes": ["The moments are spins alone, and a site's is that within a sphere whose radius is about 0.4 of its atom's shortest bond.", "A label such as Ir1 counts that element's sites, in the structure's order.", "The values with spin–orbit coupling rest on a further run, with no atom moved and the spins started along c. All the others leave it out.", "Moments that are too large can reverse the polarisation's sign, as they do in iron.", "r²SCAN puts the magnetic metals Cr, Fe and Co too low in energy beside many of their compounds, so one that has been made can seem unstable, most of all where that element is among its competing phases.", "In our tests r²SCAN made most magnetic metals' net moments too large, a few by over half. A weak moment can be several times too large, and even a large one may not be real."], "caution": "Some of these results are doubtful; see the notes after them.", "values": {"magnetic_order": "ferrimagnetic", "kind_of_order_is_decided_in_this_method": true, "net_moment_μB_per_formula_unit": 1.3, "magnetisation_T": 0.12, "site_moments_μB": {"Zr": -0.04, "Cr": 3.05, "Co": -1.64, "Ir1": -0.09, "Ir2": -0.09, "Al": -0.03}, "spin_polarisation_at_fermi_level_percent": -8, "with_spin_orbit": {"sizes_of_spin_moments_μB": {"Cr": 3.08, "Co": 1.63}, "net_spin_moment_μB_per_formula_unit": 1.38}, "without_it_on_the_same_k_points": {"sizes_of_spin_moments_μB": {"Cr": 3.09, "Co": 1.63}, "net_spin_moment_μB_per_formula_unit": 1.38}, "list_of_orders": [{"order": "the ground state's order (spins opposed in none of the Cr–Cr pairs at 4.40 Å, none of the Co–Co pairs at 4.40 Å, all of the Co–Cr pairs at 4.49 Å and none of the Cr–Cr pairs at 6.48 Å)", "energy_meV_per_magnetic_atom": -73}, {"order": "spins opposed in half of the Cr–Cr pairs at 4.40 Å, half of the Co–Co pairs at 4.40 Å, half of the Co–Cr pairs at 4.49 Å and none of the Cr–Cr pairs at 6.48 Å", "energy_meV_per_magnetic_atom": -27}, {"order": "spins opposed in half of the Cr–Cr pairs at 4.40 Å, half of the Co–Co pairs at 4.40 Å, half of the Co–Cr pairs at 4.49 Å and all of the Cr–Cr pairs at 6.48 Å", "energy_meV_per_magnetic_atom": -21}, {"order": "parallel spins", "energy_meV_per_magnetic_atom": 0}, {"order": "spins opposed in all of the Cr–Cr pairs at 4.40 Å, all of the Co–Co pairs at 4.40 Å, half of the Co–Cr pairs at 4.49 Å and none of the Cr–Cr pairs at 6.48 Å", "energy_meV_per_magnetic_atom": 3.6}]}, "structure": {"cell": {"a": 4.418, "c": 6.367}, "sites": [["Zr", "2g", 0, 0.5, 0.2561], ["Cr", "1a", 0, 0, 0], ["Co", "1c", 0.5, 0.5, 0.5], ["Ir", "1b", 0.5, 0.5, 0], ["Ir", "1d", 0, 0, 0.5], ["Al", "2g", 0, 0.5, 0.7391]], "relaxed_in": "r²SCAN", "starting_structure": "a calculated one from the Open Quantum Materials Database"}, "ground_state": {"method": "r²SCAN", "program": "dft", "energy_above_hull_meV_per_atom": 45}, "notes_on_the_results": {"notes": ["By their coarse meshes of k-points, the list's energies can be several meV off.", "The polarisation is averaged over about 0.1 eV, and is negative since it favours the minority spin.", "Spins are parallel out to 4.42 Å, and opposed in all of the Co–Cr pairs at 4.46 Å and in none of the Co–Co pairs at 6.25 Å.", "This is the lowest state found from nine collinear starts. The list's distances and energies, per Cr or Co atom, are from rougher runs with fewer k-points, on the structure relaxed from parallel spins. With the two compared states relaxed and with the full k-points, this state lies 83 meV per Cr or Co atom below parallel spins. The list leaves out further states, from −8.1 up."]}}